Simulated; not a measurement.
{"formula": "Ni2Zn3Sn2", "space_group": "P6_3/mmc", "property": "Mössbauer parameters", "of": {"nucleus": "119Sn"}, "method": {"name": "r²SCAN", "program": "dft", "known_error": "In our tests its isomer shifts missed 27 measured ones by 0.12 mm/s on average, and its splittings were typically a quarter off, and too large for tin(II)."}, "notes": ["The parameters are for atoms at rest. Velocities are for the γ ray of 23.87 keV. The splitting has the sign of eQVzz, for the excited level's tabulated quadrupole moment Q of −132 mb (Stone, IAEA, INDC(NDS)-0833, 2021).", "The isomer shift is against CaSnO₃ or SnO₂, from the density at the nucleus by a straight line that is fitted to the measured shifts of 27 sites. How well it ranks similar crystals hasn't been tested.", "Spin–orbit coupling is left out, which can move the gradients at and beside Sn. In our tests it moved some heavy elements' by next to nothing, and Bi's in Bi₂Se₃ by over half."], "structure": {"cell": {"a": 4.161, "c": 14.932}, "sites": [["Ni", "2a", 0, 0, 0], ["Ni", "2c", "1/3", "2/3", 0.25], ["Zn", "2d", "1/3", "2/3", 0.75], ["Zn", "4e", 0, 0, 0.1679], ["Sn", "4f", "1/3", "2/3", 0.0721]], "relaxed_in": "r²SCAN", "starting_structure": "a guess, made by putting other elements into another crystal's structure, and relaxing or resizing it with learned potentials"}, "values": {"sites": {"Sn": {"isomer_shift_mm_per_s": 1.76, "quadrupole_splitting_mm_per_s": 0.03}}}, "ground_state": {"method": "r²SCAN", "program": "dft", "energy_above_hull_meV_per_atom": 0, "magnetic_order": "none"}, "notes_on_the_results": {"notes": ["At Sn, a coarser mesh of k-points changes the quadrupole splitting by 0.01 mm/s.", "So its gradient, in 10²¹ V/m², isn't given as a value: Vzz = −0.41 along c (towards a neighbouring Ni) and η = 0.", "By Löwdin's projections, Sn's valence shell holds 1.57 s and 3.15 p electrons, of which the p orbital along the axis of Vzz holds 1.05 electrons, and the two across it 1.05 each on average. These counts move charge from anions to cations, so they compare only between sites with like neighbours, and to about 0.03 electron. In our tests an imbalance of under 0.2 electron followed the gradient poorly. In a few test crystals an s electron was worth about +3.6 mm/s of shift, and a p electron −0.4."]}, "run_times": {"this_property": ["r²SCAN single point with electric field gradients (14 atoms, 1,125 k-points): 14 s on 16 vCPUs (AMD EPYC).", "r²SCAN single point with electric field gradients (14 atoms, 576 k-points): 37 s on 4 vCPUs (AMD EPYC).", "r²SCAN single point (14 atoms, 576 k-points): 55 s on 4 vCPUs (AMD EPYC).", "Together these used 9.9 vCPU-minutes."]}}